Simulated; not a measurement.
{"formula": "EuPd2Sb2", "space_group": "P4/nmm", "property": "altermagnetism and spin splitting", "method": {"name": "r²SCAN", "program": "dft", "known_error": "Its classing of a given order agreed with a second analysis for all 137 antiferromagnets in our tests, so it is as sure as the calculated order and structure."}, "notes": ["The values leave out spin–orbit coupling.", "The remaining notes are on the crystal's structure and ground state.", "r²SCAN can make the volume of a compound of divalent Eu 5% too small.", "r²SCAN puts europium's filled 4f states too high, which often closes a gap.", "r²SCAN can choose the wrong magnetic order in a metal."], "caution": "The crystal's structure or ground state is in some doubt; see the notes after the results.", "values": {"is_altermagnet": false, "largest_spin_moment_within_a_sphere_μB": 6.85}, "structure": {"origin_choice": 2, "cell": {"a": 4.627, "c": 10.717}, "sites": [["Eu", "2c", 0.25, 0.25, 0.2408], ["Pd", "2a", 0.75, 0.25, 0], ["Pd", "2c", 0.25, 0.25, 0.6288], ["Sb", "2b", 0.75, 0.25, 0.5], ["Sb", "2c", 0.25, 0.25, 0.872]], "relaxed_in": "r²SCAN", "starting_structure": "a calculated one from the Materials Project"}, "ground_state": {"method": "r²SCAN", "program": "dft", "energy_above_hull_meV_per_atom": 0, "magnetic_order": "antiferromagnetic"}, "notes_on_the_results": {"notes": ["In the calculated order, spins are opposed in all of the Eu–Eu pairs at 4.63 Å and in half at 6.11 Å. The real crystal's pattern can be another.", "It isn't an altermagnet, since a translation takes one spin's atoms to the other's, which makes the two spins' bands the same at every k-point. None of the orders that were searched is one.", "The remaining notes are on the crystal's structure and ground state.", "Learned potentials relaxed some other structures of this formula and put them higher, and DFT didn't calculate them, so one may still be lower.", "Spin–orbit coupling takes the ground state's density of states at the Fermi level from 0.54 to 0.77 per eV per atom. So large a change may come from a sharp peak, and is then unreliable."]}}